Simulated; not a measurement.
{"formula": "Sr2Rh3As4", "space_group": "P4mm", "property": "Bader charges", "method": {"name": "r²SCAN, with Bader's analysis of the density", "program": "our DFT code", "known_error": "In our tests on over 100 crystals, our DFT code's and VASP's mean charges of an element differed by 0.01 e in the median, and by about 0.3 e at most, in perchlorates, where our DFT code's match a calculation with all the electrons."}, "notes": ["Sites are numbered by element in the order of the structure's list, and are given only where an element's atoms differ by 0.05 e or more.", "A Bader charge is not an oxidation state: in a salt it's usually smaller, and in an alloy it also counts how the atoms share the space.", "Our own script averages the atoms' charges, and gives any maximum of the density on a bond between two like atoms of a non-metal or metalloid to those atoms.", "Electrons between the atoms, as in an electride, count as an atom's unless the density has a maximum there."], "values": {"mean_charges_e": {"Sr": 1.41, "Rh": -0.39, "As": -0.41}, "charges_of_unlike_sites_e": {"Sr1": 1.43, "Sr2": 1.38, "Rh1": -0.53, "Rh2": -0.32, "As1": -0.34, "As2": -0.44, "As3": -0.43}, "mean_basin_volumes_Å3": {"Sr": 17.9, "Rh": 18.9, "As": 22.7}}, "structure": {"cell": {"a": 4.211, "c": 10.326}, "sites": [["Sr", "1a", 0, 0, 0], ["Sr", "1b", 0.5, 0.5, 0.4757], ["Rh", "1a", 0, 0, 0.3521], ["Rh", "2c", 0.5, 0, 0.7301], ["As", "1a", 0, 0, 0.5933], ["As", "1b", 0.5, 0.5, 0.8543], ["As", "2c", 0.5, 0, 0.2301]], "relaxed_in": "r²SCAN", "starting_structure": "a calculated one, made by putting other elements into a structure from the Materials Project or the Crystallography Open Database and relaxing it with the learned potential PET-OMat"}, "ground_state": {"method": "r²SCAN", "program": "our DFT code", "energy_above_hull_meV_per_atom": 55, "magnetic_order": "none"}, "run_times": {"this_property": ["Our DFT code, r²SCAN single point with Bader charges (9 atoms, 486 k-points): 44 s on 4 vCPUs (AMD EPYC)."]}}